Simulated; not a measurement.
{"formula": "KNaNp2Br8", "space_group": "P-1", "property": "magnetic ground state among collinear orders", "method": {"name": "r²SCAN+U (U = 1 eV on Np)", "program": "dft", "known_error": "Our tests don't give its error for the magnetic order of a compound of Np or Pu, and it can choose the wrong order, or give one to a crystal that really has none."}, "notes": ["The moments are spins alone, and a site's is that within a sphere whose radius is about 0.4 of its atom's shortest bond.", "The values with spin–orbit coupling rest on a further run, with no atom moved and the spins started along c. All the others leave it out. A small change in an actinide's spin doesn't show that the coupling matters little.", "The moments on neptunium are the spins alone, without the orbital moment, which opposes the spin and is usually as large or larger. The real moments on neptunium, and their order, may be quite different, or they may vanish.", "With spin–orbit coupling a gap in r²SCAN+U is usually too narrow, so it needn't be nearer the real one than the gap without."], "caution": "Some of these results are doubtful; see the notes after them.", "values": {"magnetic_order": "ferromagnetic", "kind_of_order_is_decided_in_this_method": false, "net_moment_μB_per_formula_unit": 8.0, "magnetisation_T": 0.21, "site_moments_μB": {"Np": 3.76}, "with_spin_orbit": {"sizes_of_spin_moments_μB": {"Np": 3.63}, "net_spin_moment_μB_per_formula_unit": 7.76}, "without_it_on_the_same_k_points": {"sizes_of_spin_moments_μB": {"Np": 3.76}, "net_spin_moment_μB_per_formula_unit": 8.0}, "list_of_orders": [{"order": "spins opposed in none of the Np–Np pairs at 4.41 Å, none at 4.58 Å, all at 6.87 Å and all at 7.21 Å", "energy_meV_per_magnetic_atom": -1.0}, {"order": "spins opposed in none of the Np–Np pairs at 4.41 Å, none at 4.58 Å, all at 6.87 Å and none at 7.21 Å", "energy_meV_per_magnetic_atom": -0.9}, {"order": "spins opposed in none of the Np–Np pairs at 4.41 Å, all at 4.58 Å, all at 6.87 Å and all at 7.21 Å", "energy_meV_per_magnetic_atom": -0.7}, {"order": "spins opposed in all of the Np–Np pairs at 4.41 Å, none at 4.58 Å, none at 6.87 Å and none at 7.21 Å", "energy_meV_per_magnetic_atom": -0.6}, {"order": "parallel spins", "energy_meV_per_magnetic_atom": 0}]}, "structure": {"cell": {"a": 6.866, "b": 7.215, "c": 8.987, "alpha": 90.63, "beta": 90.87, "gamma": 92.98}, "sites": [["K", "1a", 0, 0, 0], ["Na", "1b", 0, 0, 0.5], ["Np", "2i", 0.4998, 0.4997, 0.2549], ["Br", "2i", 0.2507, 0.1714, 0.2735], ["Br", "2i", 0.2533, 0.1692, 0.7355], ["Br", "2i", 0.2693, 0.6503, 0.4988], ["Br", "2i", 0.2752, 0.6378, 0.9986]], "relaxed_in": "r²SCAN+U (U = 1 eV on Np)", "starting_structure": "a calculated one from the Alexandria database"}, "ground_state": {"method": "r²SCAN+U", "program": "dft", "energy_above_hull_meV_per_atom": 57}, "notes_on_the_results": {"notes": ["By their coarse meshes of k-points, the list's energies can be several meV off.", "The magnetic order is undecided, since the lowest states are too close to rank with confidence. One of them has opposed spins and no net moment, and the values are for another.", "This is the lowest state found from 16 collinear starts. The list's distances and energies, per Np, are from rougher runs with fewer k-points, on the structure relaxed from parallel spins. With the full k-points, and relaxed only where that promised a gain, the best other state lies within 0.1 meV per Np of it. The gap depends on the order: in r²SCAN+U and on the same k-points, another state, with opposed spins and no net moment, has a gap that is 0.06 eV wider. In the rougher runs, an opposed order at +0.9 meV per Np has a gap in r²SCAN+U that is 0.22 eV wider than parallel spins'. The list leaves out further states, from −0.6 up.", "The electrons with a U may settle in several states, and this is the lowest that a search found in this cell. An order of f orbitals can distort a crystal far more here than it really does."]}}